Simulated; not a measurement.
{"formula": "BaAl(BO3)F2", "space_group": "P-62c", "property": "point defect", "of": {"defect": "Si on Al's site"}, "method": {"name": "HSE06 supercell at one k-point, with the atoms held where r²SCAN left them after a search in PBEsol, and corrected for its size", "program": "VASP 6.6.1, with our DFT code for the band gap and the permittivities, and pydefect 0.10.1 for the correction", "known_error": "Twenty donors' levels were 0.13 eV from measured ones on average, but the eight deeper than 0.1 eV were 0.3 off and the worst 1.2."}, "notes": ["Charges from +1 to −3 were calculated, in a supercell of 64 atoms whose images lie 9.8 Å apart. There, at one mean-value k-point, away from Γ, VASP relaxed 20 defect structures with PBEsol, and then, with r²SCAN, the best at each charge that the defect held. A relaxation stops, often at its first step in the second functional, once it is predicted to gain under 4 meV more in the first or 8 meV in the second, and that gain is counted. One that runs out of steps may have up to 50 meV left. The size correction (after Kumagai and Oba) uses a static permittivity of 8.7 to 9.3 by axis.", "Only the nearest neighbours are listed, so longer bonds may be left out.", "The remaining notes are on the crystal's structure and ground state.", "The gap in r²SCAN is typically 20 to 30% too narrow, by our tests."], "caution": "Some of these results are doubtful; see the notes after them.", "structure": {"cell": {"a": 4.887, "c": 9.373}, "sites": [["Ba", "2a", 0, 0, 0], ["Al", "2c", "1/3", "2/3", 0.25], ["B", "2d", "2/3", "1/3", 0.25], ["O", "6h", 0.3829, 0.0555, 0.25], ["F", "4f", "1/3", "2/3", 0.0538]], "relaxed_in": "r²SCAN", "starting_structure": "a measured one from the Crystallography Open Database"}, "values": {"host_band_gap_eV": 8.3, "stable_charges": null, "transition_levels": [{"charges": "+1/-1", "above_valence_band_eV": 6.43, "below_conduction_band_eV": 1.87}, {"charges": "-1/-3", "above_valence_band_eV": null, "below_conduction_band_eV": null}]}, "ground_state": {"method": "r²SCAN", "program": "our DFT code", "energy_above_hull_meV_per_atom": 0, "magnetic_order": "none"}, "notes_on_the_results": {"notes": ["VASP then ran HSE06 on five of the defect's structures and on the perfect cell, with the atoms held. Those are the states that were stable in r²SCAN or might become so, and the hybrid hasn't tested any other charge. The valence-band top is the perfect cell's highest level, moved by r²SCAN's step from its k-point to the true top, and the gap of 8.3 eV is HSE06's by our DFT code.", "The study in r²SCAN has these doubts. At a charge of −3, but for the move of the conduction-band bottom to HSE06's, electrons are bound hardly more deeply than in the perfect crystal, if at all, and may lie on the host. So that charge isn't counted. Whether a charge more negative than −1 is stable isn't known, since that turns on an energy that this method can't give. The hybrid ran only on its structures, so a level beside a charge of −3 isn't settled here either.", "As the Fermi level rises through the gap, the defect's charge seems to go from +1 to −1, then −3. (+1/−1) lies 6.43 eV above the valence-band top and 1.87 eV below the conduction-band bottom. It takes more than one electron at once (negative U), and there the charge 0 lies 1.05 eV higher. (−1/−3) isn't settled, and came out 7.20 eV above the valence-band top and 1.11 eV below the conduction-band bottom. It takes more than one electron at once (negative U), and there the charge −2 lies 0.11 eV higher.", "Counting from the valence-band top, the study from r²SCAN's energies, in the same gap, has (+1/−1) at 6.45 eV; (−1/−3) at 7.18 eV. Not all of that study's levels are settled.", "At a charge of +1, it has 3 O at 1.66 Å and 2 F at 1.75 Å, where Al had 3 O at 1.79 Å and 2 F at 1.84 Å. At a charge of −1, it has 2 O at 1.71 to 1.75 Å and 1 F at 1.76 Å, where Al had 3 O at 1.79 Å and 2 F at 1.84 Å (of which 1 O is now 2.68 Å away and 1 F is now 2.80 Å away), and one F atom has moved 1.1 Å away from the defect's site. At a charge of −3, it has 2 O at 1.74 to 1.83 Å and 1 B at 2.12 Å, where Al had 3 O at 1.79 Å and 2 F at 1.84 Å (of which 1 O is now 3.13 Å away and 2 F are now 2.73 to 3.12 Å away), and lies 0.5 Å off the site, and 2 O atoms have moved 1.0 to 1.2 Å off their sites.", "HSE06 often makes so wide a gap too narrow, by a few tenths of an eV or, in the widest, by over 2 eV, so levels may lie further from one edge or both than is given, and one just inside the true gap may be missed.", "The remaining notes are on the crystal's structure and ground state.", "The crystal's relaxation began in space group P-6 with 16 atoms in the primitive cell, and ended within 0.03 Å of the higher symmetry of space group P-62c."]}, "run_times": {"this_property": ["Our DFT code, r²SCAN single point (16 atoms, 75 k-points): 14 s on 4 vCPUs (AMD EPYC).", "Our DFT code, HSE06 single point with band energies (16 atoms, 32 k-points, bands at 2 k-points): 30 s on 16 vCPUs (AMD EPYC).", "Our DFT code, r²SCAN single point with band energies (16 atoms, 108 k-points, bands at 4 k-points): 13 s on 4 vCPUs (AMD EPYC).", "Our DFT code, r²SCAN DFPT Γ-point phonons, permittivity and Born charges with their ground state (16 atoms, 75 k-points, further k-points of its own for the field's response): 26 s on 16 vCPUs (AMD EPYC).", "pydefect, finite-size charge corrections, 26 runs: 2 to 4 s each on 4 vCPUs (AMD EPYC), summing to 73 s.", "Its runs, timed or not, include those on the perfect crystal, and the semilocal search for the defect's structures."]}}